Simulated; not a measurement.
{"formula": "AlSb", "space_group": "F-43m", "property": "the optical frequencies, with the atoms that move in each", "method": {"name": "lattice dynamics at Γ, starting from the crystal as relaxed in HSE06", "program": "our DFT code", "run_in": "HSE06", "as_run": ["Our DFT code calculated the vibrations at Γ by perturbation theory in HSE06, for the relaxed crystal."], "in_general": "The harmonic frequencies at the zone centre of the primitive cell are calculated in the ground state's own method and magnetic order, for a metal or an insulator. They leave out the longitudinal shift, anharmonicity and the rest of the zone, so they can't show that a crystal is stable. Against 15 or more crystals' measurements, r²SCAN's and HSE06's highest frequency was typically 2 or 3% off, more if soft. Our DFT code gives the force constants, or VASP the forces on displaced atoms, from which our own scripts take them. The scripts impose the crystal's symmetry and the acoustic sum rule, and find the modes."}, "notes": ["Our DFT code calculated the vibrations at Γ by perturbation theory in HSE06, for the relaxed crystal."], "structure": {"cell": {"a": 6.171}, "sites": [["Al", "4a", 0, 0, 0], ["Sb", "4c", 0.25, 0.25, 0.25]], "relaxed_in": "HSE06", "starting_structure": "a measured one from the Crystallography Open Database"}, "values": {"lowest_optical_vibration_at_Γ_in_cm⁻¹": 319, "highest_vibration_at_Γ_without_the_longitudinal_shift_in_cm⁻¹": 319}, "notes_on_the_results": {"notes": ["Optical vibrations at Γ in cm⁻¹: 319 (×3). Its kinetic energy is 82% Al and 18% Sb. In a polar crystal these are the transverse frequencies.", "Each element's frequency in cm⁻¹, if one of its atoms moved in every primitive cell, all in step, with the other atoms held, as a root mean square over sites and directions: Al 289 and Sb 136. The root mean square of all the frequencies at Γ, with the three acoustic ones as zero, is 226 cm⁻¹."]}, "run_times": {"this_calculation": ["Our DFT code, HSE06 DFPT Γ-point phonons with their ground state (2 atoms, 6×6×6 k-mesh): 20 s on 16 vCPUs (Intel Xeon)."]}}